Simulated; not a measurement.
{"formula": "Mg2MnSnO6", "space_group": "R3", "property": "band gap", "method": {"name": "HSE06, without phonons or spin–orbit coupling, but for the values that name the coupling", "program": "dft", "known_error": "In our tests on 44 magnetic insulators of 3d metals, HSE06 missed the measured gap, mostly an edge of absorption, by 0.7 eV on average, and was usually too wide."}, "notes": ["The least direct gap is taken within one spin.", "HSE06's band edges were sought on its k-mesh, at points where the ground state's bands lie at or near their edges, and where its own levels pointed to a narrower gap. So a place that symmetry doesn't fix is usually taken from those bands, and is only rough.", "Excitations within a partly filled d shell can absorb light far below this gap.", "That is with the moments along c, and is only an estimate, since a magnet's band edges may be other states in the two methods.", "Coordinates of k are in the reciprocal axes of the conventional cell.", "The remaining notes are on the crystal's structure and ground state.", "r²SCAN+U can choose the wrong magnetic order, or give one to a crystal that really has none."], "values": {"band_gap_eV": 3.38, "gap_type": "indirect", "valence_top_at": "near k = (0.37, −0.21, 0.21)", "conduction_bottom_at": "zone-boundary point k = (0, 0.5, 1)", "least_direct_gap_eV": 3.61, "least_direct_gap_at": "zone-boundary point k = (0, 0.5, 1)", "band_gap_with_spin_orbit_eV": 3.38, "sizes_of_the_largest_moments_within_atomic_spheres_μB": {"Mn": 2.68}}, "structure": {"cell": {"a": 5.111, "c": 13.644}, "sites": [["Mg", "3a", 0, 0, 0], ["Mg", "3a", 0, 0, 0.4959], ["Mn", "3a", 0, 0, 0.7028], ["Sn", "3a", 0, 0, 0.2087], ["O", "9b", 0.0383, 0.3402, 0.7721], ["O", "9b", 0.0465, 0.6753, 0.2769]], "relaxed_in": "r²SCAN+U (U = 1.7 eV on Mn)", "starting_structure": "a calculated one from the Alexandria database"}, "ground_state": {"method": "r²SCAN+U", "program": "dft", "energy_above_hull_meV_per_atom": 63, "band_gap_eV": 2.35, "band_gap_with_spin_orbit_eV": 2.35, "magnetic_order": "ferromagnetic"}, "notes_on_the_results": {"notes": ["Both edges belong to the majority spin.", "Spin–orbit coupling doesn't change the gap in r²SCAN+U on this structure, and so is taken not to change HSE06's."]}, "run_times": {"this_property": ["HSE06 single point with band energies (10 atoms, 4×4×4 k-mesh, bands at 3 k-points, spin-polarised): 27 s on 16 vCPUs (AMD EPYC)."]}}